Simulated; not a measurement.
{"material": "amorphous Ge₄₄As₂₀Te₃₆", "nominal_atomic_percent": {"As": 20.0, "Ge": 44.0, "Te": 36.0}, "how_its_cells_were_made": "A learned potential (a NEP) cooled 6 melts of about 100 atoms (starting temperature 1200 K) at 0.7 K/ps, under 0.3 GPa, and another, PET-MAD, annealed them. VASP, in r²SCAN+rVV10 without spin, then relaxed each glass's atoms and volume at 0 K. The melts were cooled under a load, which was chosen to bring six trial glasses near their measured densities. So fast a quench leaves more disorder than a real glass has, and the composition may really crystallise or unmix.", "cell": "Number 6 of 6. One cell's values scatter about the glass's.", "atoms_in_the_cell": {"As": 20, "Ge": 44, "Te": 36}, "structure": {"method": "A learned potential's quench, last relaxed in r²SCAN+rVV10 by our DFT code.", "cubic_cell_side_angstrom": 14.278, "positions_angstrom": {"As": [[12.42, 3.73, 3.91], [0.93, 0.08, 10.35], [4.96, 7.34, 5.09], [1.75, 3.49, 11.23], [8.36, 12.9, 9.45], [4.78, 11.37, 5.14], [2.21, 11.81, 2.04], [1.98, 9.49, 2.84], [13.97, 2.08, 11.13], [13.83, 14.15, 14.25], [13.76, 12.59, 7.09], [13.61, 10.17, 14.09], [10.51, 10.1, 11.51], [1.8, 12.98, 4.25], [14.22, 0.26, 3.87], [3.06, 1.37, 10.64], [7.36, 12.89, 12.92], [10.03, 8.42, 0.95], [5.75, 10.62, 7.3], [4.37, 9.04, 8.64]], "Ge": [[14.23, 5.37, 6.32], [2.02, 3.26, 13.69], [7.86, 7.67, 12.67], [8.02, 11.76, 0.74], [6.3, 7.46, 0.43], [1.5, 1.79, 2.96], [3.93, 5.15, 4.44], [9.28, 1.5, 9.75], [5.24, 3.62, 2.87], [3.95, 6.64, 0.17], [3.98, 4.25, 0.73], [1.1, 13.25, 12.52], [0.11, 11.41, 5.0], [1.32, 9.61, 6.26], [11.19, 10.27, 13.9], [9.28, 5.02, 1.82], [6.93, 1.81, 0.85], [9.45, 11.75, 7.56], [3.24, 8.03, 6.69], [2.06, 8.22, 0.64], [10.47, 4.27, 7.15], [5.05, 11.68, 13.02], [5.96, 12.79, 8.7], [8.35, 11.34, 11.34], [13.89, 7.56, 0.25], [13.49, 2.44, 8.76], [10.95, 5.7, 3.5], [6.11, 7.29, 9.09], [0.32, 3.96, 2.7], [14.14, 12.06, 1.31], [0.34, 10.92, 11.98], [7.12, 11.85, 4.33], [8.1, 9.83, 6.9], [10.78, 2.2, 5.58], [4.35, 9.31, 3.65], [6.82, 4.1, 10.0], [7.93, 1.0, 12.94], [3.22, 1.96, 8.14], [1.21, 8.9, 10.68], [8.96, 2.61, 2.15], [11.89, 11.31, 8.2], [3.73, 4.15, 6.85], [1.57, 1.16, 0.58], [6.27, 6.13, 11.37]], "Te": [[10.39, 6.1, 13.98], [10.08, 6.5, 5.83], [2.1, 5.99, 7.99], [6.7, 13.49, 2.31], [10.59, 12.57, 0.67], [11.49, 0.86, 8.2], [12.44, 11.57, 3.27], [6.33, 9.65, 11.5], [5.79, 9.84, 1.48], [3.72, 6.32, 11.82], [8.57, 8.04, 8.67], [12.4, 8.76, 8.77], [6.36, 1.62, 10.8], [0.9, 1.78, 6.81], [6.2, 5.02, 7.51], [3.48, 14.21, 13.51], [11.81, 8.11, 2.9], [13.38, 8.07, 6.22], [3.9, 1.55, 3.94], [1.55, 6.06, 3.72], [14.1, 4.53, 0.21], [9.45, 4.37, 9.67], [5.18, 0.45, 7.06], [11.49, 1.88, 2.21], [1.51, 11.41, 8.2], [11.86, 12.23, 10.7], [12.66, 4.95, 8.63], [8.25, 2.81, 4.67], [8.79, 13.42, 5.68], [6.26, 4.02, 13.72], [4.11, 12.48, 10.5], [2.71, 9.77, 12.86], [7.25, 6.4, 2.64], [8.22, 9.47, 4.35], [13.87, 7.17, 11.88], [10.37, 1.4, 12.2]]}}, "density": {"method": "The volume that VASP's r²SCAN+rVV10 gave after the learned potential's quench.", "known_error": "It was about 4% under the measured density in 32 chalcogenide glasses and films.", "g_per_cm3": 5.3}, "thermal_conductivity": {"method": "Calculated by the harmonic theory of Allen and Feldman, in r²SCAN+rVV10 without spin, by our plane-wave PAW DFT code. That relaxed the cell's atoms again at its volume, to 0.003 eV/Å, and found its force constants by perturbation theory, at 300 eV and Γ. They were interpolated to 4×4×4 wavevectors. The long-ranged forces of the Born charges are left out in this cell, where the filled and empty levels at that k-point, which may be a defect's, lie within 0.5 eV, and the levels there are smeared by 0.05 eV. A mode's diffusivity sums its couplings to the others by the heat flux, and we gave that sum's delta function a Gaussian's standard deviation of 0.4 meV, which is four spacings of the lower half of the modes. The modes have Bose–Einstein statistics, and the structure is frozen at every temperature. Anharmonicity, the long free paths of sound waves, any electrons' heat and a film's interfaces are left out.", "known_error": "It usually reads low, and it failed its check on changes. For about 35 chalcogenide glasses and films at room temperature, it gave a median of about 0.75 of the measured value, and 0.6 to 1.15 for eight in ten. Most bulk selenides read about 0.7, as did Ge₂Sb₂Te₅, the best-measured film, while one laboratory's films and two Te-rich glasses mostly read high. It followed the changes among bulk Ge–Ga–Se glasses, but among like tellurides it did worse than assuming none. Other temperatures are unchecked, and many such glasses soften or crystallise below 600 K.", "at_300_k_w_per_m_k": 0.178, "along_x_y_and_z_at_300_k_w_per_m_k": [0.16, 0.184, 0.189], "by_temperature_w_per_m_k": {"100 K": 0.161, "150 K": 0.171, "200 K": 0.175, "250 K": 0.177, "300 K": 0.178, "400 K": 0.179, "500 K": 0.179, "600 K": 0.18}}, "run_times": ["r²SCAN+rVV10 relaxation, perturbation theory and Allen–Feldman sums in our DFT code (100 atoms): 1,075 s on 16 vCPUs (AMD EPYC)."]}